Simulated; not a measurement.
{"formula": "LaIr2GeSi", "space_group": "I4mm", "property": "electron–phonon coupling and superconductivity", "method": {"name": "Harmonic phonons and their coupling to the electrons by linear response in PBEsol, with spin–orbit coupling, and then the isotropic Eliashberg equations, with an assumed μ* of 0.13, the conventional value (arXiv:cond-mat/9604124), which we take at the phonons' root mean square energy", "program": "dft", "known_error": "In our tests on 11 heavy superconductors it gave 0.4 to 3.4 times the measured transition temperatures, and typically 0.8 times."}, "notes": ["The mesh of phonons stands for a supercell 12 Å wide. The electrons' smearing of 0.4 eV, with which the phonons were calculated, can hide a weak charge-density wave. For the sums over the Fermi surface, the phonons and their coupling were interpolated onto a much denser mesh.", "A transition temperature of zero means that none was found down to 0.1 K.", "It's in PBEsol since we don't run r²SCAN's linear response with spin–orbit coupling."], "caution": "Some of these results are doubtful; see the notes after them.", "structure": {"cell": {"a": 4.159, "c": 10.507}, "sites": [["La", "2a", 0, 0, 0], ["Ir", "4b", 0, 0.5, 0.2443], ["Ge", "2a", 0, 0, 0.3763], ["Si", "2a", 0, 0, 0.6329]], "relaxed_in": "r²SCAN", "starting_structure": "a guess, made by putting other elements into another crystal's structure, and relaxing or resizing it with learned potentials"}, "values": {"electron_phonon_coupling_lambda": 0.3, "lambda_by_the_element_that_moves": {"La": 0.08, "Ir": 0.13, "Ge": 0.05, "Si": 0.04}, "three_lowest_branches_share_of_lambda_percent": 28, "most_strongly_coupled_share_of_the_zone_that_gives_half_of_lambda_percent": 39, "superconducting_temperature_K": 0.0, "superconducting_temperature_at_other_mu_star_K": {"0.10": 0, "0.16": 0}, "superconducting_temperature_anisotropic_K": 0.0, "sommerfeld_coefficient_with_phonon_enhancement_mJ_per_K2_per_mol_of_formula_units": 5.9, "states_of_both_spins_at_fermi_level_per_eV_per_atom": 0.39, "plasma_energy_eV": 3.8, "root_mean_square_fermi_speed_1e6_m_per_s": 0.51, "coupling_weighted_logarithmic_mean_phonon_energy_meV": 17, "coupling_weighted_root_mean_square_phonon_energy_meV": 22, "lambda_times_mean_square_phonon_energy_meV2": 140, "phonon_energy_below_which_half_of_lambda_lies_meV": 15, "highest_phonon_energy_meV": 48}, "ground_state": {"method": "r²SCAN", "program": "dft", "energy_above_hull_meV_per_atom": 0, "magnetic_order": "none"}, "notes_on_the_results": {"notes": ["The values aren't for the structure given, but for the one to which it relaxes again in PBEsol without spin–orbit coupling, where its volume is 2.3% smaller.", "With an eighth of the points on the mesh for the Fermi surface, λ comes out within 1%. The full mesh's density of states is within 3% of the converged one. The phonons' own mesh wasn't refined. At q = (0.5, 0, 0.5) in the reciprocal axes of the cell that is given, where a distortion would double the primitive cell, the phonons are merely interpolated, so an instability there could be missed."]}, "run_times": {"this_property": ["PBEsol single point, 2 runs (5 atoms): 5 s (128 k-points) and 13 s (972 k-points) on 4 vCPUs (Intel Xeon).", "PBEsol relaxation (5 atoms, 400 k-points, 6 steps): 15 s on 4 vCPUs (Intel Xeon).", "PBEsol+SOC DFPT electron–phonon coupling with its ground state, Boltzmann resistivity and Eliashberg equations (5 atoms, 432 k-points, 16-point q-mesh, 8,192-point fine k- and q-mesh): 3.0 h on 60 vCPUs (Intel Xeon).", "Together these used 177 vCPU-hours."]}}